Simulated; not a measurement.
{"formula": "Pb", "space_group": "Fm-3m", "property": "a first look at the mean thermal expansion and, from orthorhombic up, each axis's", "method": {"name": "quasi-harmonic phonons in a learned potential, starting from the crystal as relaxed in r²SCAN", "program": "the learned potential PET-MAD", "settings": {"potential": "PET-MAD"}, "run_in": "PET-MAD", "by_quantity": ["bulk modulus: PET-MAD, Reuss's bound at 300 K, on a structure that the potential relaxed and DFT didn't", "Grüneisen parameter, linear thermal expansion: PET-MAD, quasi-harmonic to first order, on a structure that the potential relaxed and DFT didn't, at 300 K", "heat capacity: PET-MAD, quasi-harmonic to first order, at constant pressure, on a structure that the potential relaxed and DFT didn't, at 300 K"], "in_general": "The potential, not DFT, relaxes the crystal, whose phonons are calculated with it pulled and pushed. Grüneisen's relation gives the expansion, at the volume of 0 K. A potential's phonons can change erratically with strain. Which axis expands most is often wrong. The potential gives the forces and stresses. Our own scripts relax the crystal and take its compliance and force constants by finite differences, phonopy interpolates those, and the scripts sum over the modes.", "caveats": ["This first-order formula was chosen here over the full quasi-harmonic one because it matched measured expansions better, and this crystal may have been among those compared."]}, "values": {"mean_linear_thermal_expansion_at_300_K_by_a_learned_potential_in_10⁻⁶/K": 25.7, "mean_linear_thermal_expansion_from_300_to_1000_K_by_a_learned_potential_in_10⁻⁶/K": null, "mean_Grüneisen_parameter_at_300_K_by_a_learned_potential": 2.65, "thermal_pressure_coefficient_at_300_K_by_a_learned_potential_in_MPa/K": 3.48, "Reuss_bulk_modulus_at_300_K_by_a_learned_potential_in_GPa": "41.7 (and 45.6 at 0 K without vibrations)", "heat_capacity_at_constant_pressure_at_300_K_by_a_learned_potential_in_J/(K·mol_of_atoms)": 26.4, "thermal_expansion_along_a_at_300_K_by_a_learned_potential_in_10⁻⁶/K": 25.7, "thermal_expansion_along_b_at_300_K_by_a_learned_potential_in_10⁻⁶/K": 25.7, "thermal_expansion_along_c_at_300_K_by_a_learned_potential_in_10⁻⁶/K": 25.7}, "structure": {"cell": {"a": 4.997}, "sites": [["Pb", "4a", 0, 0, 0]], "relaxed_in": "r²SCAN", "starting_structure": "a measured one from the Crystallography Open Database"}, "notes_on_the_results": {"notes": ["Thermal expansion, quasi-harmonic to first order, in the learned potential PET-MAD, which learned r²SCAN. The potential itself relaxed the crystal, to 31.26 Å³ per atom, and every value here is for that structure, which DFT didn't relax. The phonons are on a dense mesh, with the crystal pulled and pushed a little. It leaves out electrons, spins, defects, melting and other changes of phase, and any anharmonicity beyond the modes' shift with strain.", "At 300 K the mean linear coefficient is 25.7 × 10⁻⁶/K. The mean coefficient is 24.8 at 100 K, 25.5 at 200 K, 25.7 at 400 K and 25.8 at 500 K. By 700 K its mean length has changed by over 1.7%, beyond which this first-order theory isn't trusted. At face value, and if the crystal stays solid, it gives an average of 25.8 from 300 to 1000 K, which isn't counted as a result. The modes and the stiffness are kept as at 0 K, so a real crystal's coefficient usually rises further when hot.", "At 300 K the coefficient is the mean Grüneisen parameter, 2.65, times the heat capacity, 1.32 J/(K cm³), over three times the bulk modulus, 45.2 GPa by Reuss's bound, all at the volume that zero-point motion gives at 0 K. The first two multiply to the thermal pressure coefficient, by which the pressure rises at fixed volume: 3.48 MPa/K.", "The lowest third of the modes, at 27 cm⁻¹ on average, have a Grüneisen parameter of 2.30, and add 7.5 × 10⁻⁶/K to the mean coefficient. For the middle third (44 cm⁻¹) those are 2.63 and 8.5, and for the highest (63 cm⁻¹) 3.01 and 9.7.", "Zero-point motion changes the static crystal's volume by +0.26%, and warming to 300 K by a further +2.10%. That takes the bulk modulus from the static crystal's 45.6 GPa to 41.7. The heat capacity at 300 K is 24.8 J/(K·mol of atoms) at constant volume, and 26.4 at constant pressure."]}, "run_times": {"this_calculation": ["The learned potential PET-MAD, relaxation (1 atom): 13 s on 4 vCPUs (AMD EPYC).", "The learned potential PET-MAD, relaxation, and quasi-harmonic phonons in supercells (1-atom unit cell): 24 s on 4 vCPUs (AMD EPYC).", "Together these used 2.5 vCPU-minutes."]}}